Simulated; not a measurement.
{"formula": "La6Ni3Ag", "space_group": "P2_1/m", "property": "Bader charges", "method": {"name": "r²SCAN, with Bader's analysis of the density", "program": "our DFT code", "known_error": "In our tests on over 100 crystals, our DFT code's and VASP's mean charges of an element differed by 0.01 e in the median, and by about 0.3 e at most, in perchlorates, where our DFT code's match a calculation with all the electrons."}, "notes": ["Sites are numbered by element in the order of the structure's list, and are given only where an element's atoms differ by 0.05 e or more.", "A Bader charge is not an oxidation state: in a salt it's usually smaller, and in an alloy it also counts how the atoms share the space.", "Our own script averages the atoms' charges, and gives any maximum of the density on a bond between two like atoms of a non-metal or metalloid to those atoms.", "Electrons between the atoms, as in an electride, count as an atom's unless the density has a maximum there."], "caution": "The crystal's structure or ground state is in some doubt; see the notes after the results.", "values": {"mean_charges_e": {"La": 0.95, "Ni": -1.43, "Ag": -1.38}, "charges_of_unlike_sites_e": {"La1": 0.84, "La2": 1.06, "La3": 0.75, "La4": 1.15, "La5": 1.09, "La6": 0.79, "Ni1": -1.65, "Ni2": -1.14, "Ni3": -1.5}, "mean_basin_volumes_Å3": {"La": 29.8, "Ni": 24.8, "Ag": 34.3}}, "structure": {"cell": {"a": 10.999, "b": 3.904, "c": 14.226, "beta": 109.84}, "sites": [["La", "2e", 0.0075, 0.25, 0.1175], ["La", "2e", 0.2435, 0.25, 0.8016], ["La", "2e", 0.3268, 0.25, 0.3273], ["La", "2e", 0.3331, 0.25, 0.5864], ["La", "2e", 0.6556, 0.25, 0.932], ["La", "2e", 0.944, 0.25, 0.5953], ["Ni", "2e", 0.1669, 0.25, 0.9839], ["Ni", "2e", 0.5726, 0.25, 0.523], ["Ni", "2e", 0.8527, 0.25, 0.3603], ["Ag", "2e", 0.5464, 0.25, 0.2218]], "relaxed_in": "r²SCAN", "starting_structure": "a calculated one from the Alexandria database"}, "ground_state": {"method": "r²SCAN", "program": "our DFT code", "energy_above_hull_meV_per_atom": 61, "magnetic_order": "ferromagnetic", "kind_of_order_is_decided_in_this_method": false}, "notes_on_the_results": {"notes": ["The remaining notes are on the crystal's structure and ground state.", "The magnetic order is undecided, since a rougher run with opposed spins, which are slight within the atomic spheres, ended near or below parallel spins and wasn't followed up. DFT often gives a metal weak moments that the real one lacks, so this one's may not be real."]}, "run_times": {"this_property": ["Our DFT code, r²SCAN single point with Bader charges (20 atoms, 168 k-points, spin-polarised): 3.2 min on 16 vCPUs (Intel Xeon)."]}}